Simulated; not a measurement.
{"formula": "AgAuO2", "space_group": "P2_1/c", "property": "point defect", "of": {"defect": "Sr on Ag's site"}, "method": {"name": "DD-RSH-CAM supercell at one k-point, with the atoms held where r²SCAN left them after a search in PBEsol, and corrected for its size", "program": "VASP 6.6.1, with our DFT code for the band gap and the permittivities, and pydefect 0.10.1 for the correction", "known_error": "Seventeen donors' levels were 0.19 eV from measured ones on average, but the six deeper than 0.1 eV were 0.4 off and the worst 1.7."}, "notes": ["Charges from +1 to −1 were calculated, in a supercell of 64 atoms whose images lie 10.3 Å apart. There, at one mean-value k-point, away from Γ, VASP relaxed ten defect structures with PBEsol, and then, with r²SCAN, the best at each charge that the defect held. A relaxation stops, often at its first step in the second functional, once it is predicted to gain under 4 meV more in the first or 8 meV in the second, and that gain is counted. One that runs out of steps may have up to 50 meV left. The size correction (after Kumagai and Oba) uses a static permittivity of 8.6 to 17.8 by axis.", "Only the nearest neighbours are listed, so longer bonds may be left out.", "A shallow level's depth isn't the hybrid's own, since the model takes its mass and permittivity from the study in r²SCAN.", "The remaining notes are on the crystal's structure and ground state.", "r²SCAN puts Cu's and Ag's filled d levels too high, so such a compound's gap is typically 0.8 to 1.5 eV too narrow, and can close."], "caution": "Some of these results are doubtful; see the notes after them.", "structure": {"cell": {"a": 5.663, "b": 3.852, "c": 5.478, "beta": 104.6}, "sites": [["Ag", "2a", 0, 0, 0], ["Au", "2d", 0.5, 0, 0.5], ["O", "4e", 0.3021, 0.2062, 0.7202]], "relaxed_in": "r²SCAN", "starting_structure": "a calculated one from the Materials Project"}, "values": {"host_band_gap_eV": 2.29, "stable_charges": [1, 0], "transition_levels": [{"charges": "+1/0", "above_valence_band_eV": 2.21, "below_conduction_band_eV": 0.08, "kind": "shallow donor"}]}, "ground_state": {"method": "r²SCAN", "program": "our DFT code", "energy_above_hull_meV_per_atom": 0, "magnetic_order": "none"}, "notes_on_the_results": {"notes": ["VASP then ran DD-RSH-CAM on two of the defect's structures and on the perfect cell, with the atoms held. Those are the states that were stable in r²SCAN or might become so, and the hybrid hasn't tested any other charge. The valence-band top is the perfect cell's highest level, moved by r²SCAN's step from its k-point to the true top, and the gap of 2.3 eV is DD-RSH-CAM's by our DFT code. These values leave out spin–orbit coupling, which widens the ground state's gap by 0.03 eV. DD-RSH-CAM's share of exact exchange falls from 100% at short range to 12% at long range, which is the inverse of the crystal's electronic permittivity, and is half way between at 0.3 Å. Where a band edge is made of d levels whose shell isn't full, DD-RSH-CAM's gap can be far too wide: by 1 to 3 eV in the monoxides from MnO to NiO (Liu et al., 2020, J. Phys.: Condens. Matter 32, 015502). In our tests it is 0.7 eV too wide in TiO₂, whose shell is empty, and in LiCoO₂, whose cobalt has no moment, it is 6.5 eV where HSE06 gives 4.2.", "As the Fermi level rises through the gap, the defect's charge goes from +1 to 0. (+1/0) is shallow: no deeper state of its electron was found, and a hydrogen-like model with a calculated band mass of 0.73 free-electron masses binds it by roughly 0.082 eV. No negative state was found to be stable in the gap.", "Counting from the valence-band top, the study from r²SCAN's energies, in HSE06's gap of 1.8 eV, has (+1/0) shallow, about 0.082 eV from the conduction-band bottom by a hydrogen-like model.", "At a charge of +1, it has 5 O at 2.36 to 2.75 Å, where Ag had 4 O at 2.15 to 2.69 Å, and lies 0.5 Å off the site.", "In DD-RSH-CAM some of the charge is in a band at a charge of 0, so that state is left out.", "At a charge of −1 the extra electrons spread widely from each of the search's usual starting structures that settled in PBEsol, whose conduction band lies too low. So three distorted starting structures were relaxed again at a k-point where that band lies 0.35 eV higher. None gave a settled structure with those electrons localised in the gap. A DX centre isn't ruled out.", "These further numbers aren't settled. A state at a charge of 0 isn't counted, since some of the charge is in a band. If it is counted, then by DD-RSH-CAM's own states, at +1 and 0, (+1/0) lies 0.30 eV below the conduction-band bottom. The energy of so spread an electron depends on the cell. At its one k-point, the perfect crystal's lowest empty level lies 0.00 eV above the conduction-band bottom, and the electron gains up to 0.23 eV by exchange with itself.", "The remaining notes are on the crystal's structure and ground state.", "Only estimates put some other structures of this formula higher, so one may still be lower. They rest partly on a stored DFT result in VASP's r²SCAN, shifted by a fit to the scale of our DFT code's r²SCAN, and partly on a structure that a learned potential relaxed, and DFT didn't."]}, "run_times": {"this_property": ["Our DFT code, r²SCAN DFPT permittivity and Born charges with their ground state (8 atoms, 210 k-points, further k-points of its own for the field's response): 27 s on 16 vCPUs (AMD EPYC).", "Our DFT code, RPA@r²SCAN dielectric matrix at one q-point with its ground state (8 atoms, 6 k-points, 1,038 empty bands, 150 eV screening cutoff): 15 s on 16 vCPUs (Intel Xeon).", "Our DFT code, DD-RSH-CAM single point (8 atoms, 147 k-points): 44 s on 16 vCPUs (AMD EPYC).", "Our DFT code, DD-RSH-CAM's screened stand-in single point with band energies (8 atoms, 147 k-points, bands at 3 k-points): 81 s on 16 vCPUs (AMD EPYC).", "Our DFT code, r²SCAN single point (8 atoms, 90 k-points): 6 s on 4 vCPUs (AMD EPYC).", "Our DFT code, HSE06 single point with band energies (8 atoms, 147 k-points, bands at 3 k-points): 68 s on 16 vCPUs (AMD EPYC).", "Our DFT code, r²SCAN single point with band energies (8 atoms, 160 k-points, bands at 4 k-points): 8 s on 4 vCPUs (AMD EPYC).", "Our DFT code, r²SCAN DFPT Γ-point phonons, permittivity and Born charges with their ground state (8 atoms, 210 k-points, further k-points of its own for the field's response): 49 s on 16 vCPUs (AMD EPYC).", "pydefect, finite-size charge corrections, 9 runs: 2 to 3 s each on 4 vCPUs (AMD EPYC), summing to 20 s.", "Its runs, timed or not, include those on the perfect crystal, and the semilocal search for the defect's structures."]}}